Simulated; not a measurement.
{"formula": "Rb2Ag2PaTe4", "space_group": "C2/m", "property": "Bader charges", "method": {"name": "r²SCAN+rVV10, with Bader's analysis of the density", "program": "our DFT code", "known_error": "In our tests on over 100 crystals, our DFT code's and VASP's mean charges of an element differed by 0.01 e in the median, and by about 0.3 e at most, in perchlorates, where our DFT code's match a calculation with all the electrons."}, "notes": ["Sites are numbered by element in the order of the structure's list, and are given only where an element's atoms differ by 0.05 e or more.", "A Bader charge is not an oxidation state: in a salt it's usually smaller, and in an alloy it also counts how the atoms share the space.", "Our own script averages the atoms' charges, and gives any maximum of the density on a bond between two like atoms of a non-metal or metalloid to those atoms.", "The values leave out spin–orbit coupling.", "The remaining notes are on the crystal's structure and ground state.", "Few compounds of Pa have been made, so a missing competing phase is likelier than usual.", "A partly filled 5f shell has several states in r²SCAN, and a calculation can end in one that is up to 0.1 eV per atom above the lowest, with another gap and another ranking of the magnetic orders.", "With moments on an open 5f shell, the gap in r²SCAN+rVV10 was typically one to two thirds of HSE06's in our tests, both without spin–orbit coupling, which may narrow them.", "With spin–orbit coupling a gap in r²SCAN+rVV10 is usually too narrow, so it needn't be nearer the real one than the gap without.", "r²SCAN+rVV10 can choose the wrong magnetic order, or give one to a crystal that really has none."], "caution": "The crystal's structure or ground state is in some doubt; see the notes after the results.", "values": {"mean_charges_e": {"Rb": 0.78, "Ag": 0.09, "Pa": 1.92, "Te": -0.92}, "charges_of_unlike_sites_e": {"Te1": -0.81, "Te2": -1.02}, "mean_basin_volumes_Å3": {"Rb": 29.0, "Ag": 22.2, "Pa": 23.2, "Te": 43.7}}, "structure": {"cell": {"a": 16.398, "b": 4.522, "c": 8.607, "beta": 109.73}, "sites": [["Rb", "4i", 0.1347, 0, 0.5721], ["Ag", "4i", 0.3152, 0, 0.0116], ["Pa", "2a", 0, 0, 0], ["Te", "4i", 0.1964, 0, 0.196], ["Te", "4i", 0.4861, 0, 0.24]], "relaxed_in": "r²SCAN+rVV10", "starting_structure": "a calculated one from the Alexandria database"}, "ground_state": {"method": "r²SCAN+rVV10", "program": "our DFT code", "energy_above_hull_meV_per_atom": 0, "magnetic_order": "antiferromagnetic"}, "notes_on_the_results": {"notes": ["The remaining notes are on the crystal's structure and ground state.", "The ground state's moments on protactinium are the spins alone, without the orbital moments that spin–orbit coupling brings. The real moments on protactinium, and their order, may be quite different, or they may vanish.", "The ground state's band edges weren't searched for again with spin–orbit coupling, so its gap with that may be too wide."]}, "run_times": {"this_property": ["Our DFT code, r²SCAN+rVV10 single point with Bader charges (18 atoms, 64 k-points, spin-polarised): 10 min on 32 vCPUs (Intel Xeon)."]}}